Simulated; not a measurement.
{"material": "Fm-3m YH₂(110) on Pm-3m Cu₃Au(110)", "family": "joints between two conductors", "design": {"substrate": "Cu3Au", "film": "YH2", "fit": 1}, "method": "One abrupt interface between two stoichiometric slabs in vacuum, at 0 K, with the film strained to the substrate. Indices are on the axes of each space group's standard setting. Each crystal was relaxed beforehand in r²SCAN+rVV10 in VASP. The learned potential PET-MAD ranked its faces and endings, and with D3 chose the arrangement, and but for magnetic metals and some other magnets set the film's thinning and inner displacements and each slab's far face, which DFT holds as they are. r²SCAN+rVV10 in our DFT code (PAW, 480 eV, dipole correction) relaxed up to 6 Å on each side of the interface, and the same atoms of each slab alone, for up to three pairs of endings. The values are those of the pair with the highest work of separation less the cost of its two cuts, which is the potential's less what the bare slabs gain in DFT.", "check_against_measurements": {"summary": "The works were compared with published values for 30 pairs. The 6 pairs of solid elements, whose values rest on estimated surface energies, were 0.27 J/m² off (root mean square), but the 24 of a metal on a carbide, nitride or boride, mostly measured as liquid drops and then raised by 28% (the median by which the solid metals' calculated surface energies exceed their liquids' measured surface tensions), were 1.3 J/m² too high on average, and their differences hardly beat predicting none (1.15 against 1.26 J/m²). The work functions of 41 faces, nearly all of elements, were 0.31 eV off, and 0.11 eV too low on average. Works between other compounds, and the distance, are unchecked. About a fifth of the library was added after this comparison: most of its magnets, ordered alloys and semimetals, every crystal of over 24 atoms, and those with Pr, Nd or a noble gas.", "properties": {"work of separation": {"bar": "missed, with an error in a change of 1.18 J/m², against a bar of 0.45 and 1.44 for predicting no change", "least_change_taken_as_resolved": "1.45 J/m²"}, "contact potential": {"bar": "missed, with an error in a change of 0.41 eV, against a bar of 0.30 and 0.82 for predicting no change", "least_change_taken_as_resolved": "0.45 eV"}}}, "warnings": ["Nothing tests how far the two crystals would react in time, or whether this interface could be grown. Other faces, endings or oxygen contents can give very different values."], "substrate": {"formula": "Cu3Au", "space_group": "Pm-3m", "lattice_lengths_A": [3.726, 3.726, 3.726], "face": "(110)", "cells_in_the_ending": 1, "outer_planes_before_relaxing": "Cu₂, CuAu at 1.3 Å, Cu₂ at 2.6 Å", "on_the_relaxed_bare_face": "each element's outermost atom lies at a depth of 0.0 Å for Cu and 1.1 Å for Au", "bare_work_function_eV": 4.49}, "film": {"formula": "YH2", "space_group": "Fm-3m", "lattice_lengths_A": [5.192, 5.192, 5.192], "face": "(110)", "cells_in_the_ending": 1, "outer_planes_before_relaxing": "YH₂, YH₂ at 1.8 Å", "on_the_relaxed_bare_face": "each element's outermost atom lies at a depth of 0.0 Å for H and 0.3 Å for Y", "note": "The lattice lengths are the unstrained crystal's, and the bare levels the strained film's.", "bare_work_function_eV": 1.79}, "fit": "1 cell of YH₂(110) on 1 of Cu₃Au(110), with [1-10] along [001], in 19.6 Å² and 41 atoms; the film is strained by +1.5% and +1.5% in the plane and −0.5% along its normal", "values": {"work_of_separation_J_per_m2": 2.56, "shortest_distance_across_A": 1.71, "contact_potential_eV": -2.69}, "standard_errors": {}, "definitions": {"work_of_separation_J_per_m2": "The energy to part the interface into two relaxed slabs, with the film still strained.", "shortest_distance_across_A": "The shortest distance between an atom of the substrate and one of the film.", "contact_potential_eV": "The film's work function less the substrate's, on the bare faces that join."}, "search": ["the learned potential PET-MAD, with D3's dispersion, relaxed 32 placings of 2 pairs of endings, and has a work of separation of 2.88 J/m² for this one", "Cu₃Au ends, before relaxing and in one cell of its face, in Cu₂, CuAu at 1.3 Å, Cu₂ at 2.6 Å", "YH₂ ends, before relaxing and in one cell of its face, in YH₂, YH₂ at 1.8 Å"], "other_endings": ["in the same DFT with Cu₃Au ending in CuAu, Cu₂ at 1.3 Å, CuAu at 2.6 Å, which ranks 0.19 J/m² behind: contact potential −3.01 eV and work of separation 2.38 J/m², with a bare work function of 4.80 eV for Cu₃Au and H–Cu nearest across (its joined cell's furthest atom, of H, moved 0.27 Å)"], "bonding": "shortest distance across 1.71 Å (H–Cu, the film's atom first); contacts within 1.17 times their covalent radii and 0.7 Å of both atoms' shortest: H–Cu 10.2 per nm² at 1.71 Å, Y–Cu 5.1 per nm² at 2.96 Å", "structure": {"cell_A": [[3.726, 0.0, 0.0], [0.0, 5.269, 0.0], [0.0, 0.0, 38.4]], "symbols": "Cu Au Cu Cu Cu Au Cu Cu Cu Au Cu Cu Cu Au Cu Cu Cu Au Cu Cu Y H H Y H H Y H H Y H H Y H H Y H H Y H H", "substrate_atoms": 20, "positions_from_the_learned_potential_A": [[3.72, 5.27, 7.07], [0.0, 2.63, 7.0], [1.86, 3.95, 8.26], [1.86, 1.32, 8.26], [3.72, 2.63, 9.61], [0.0, 5.27, 9.63], [1.86, 1.32, 10.91], [1.86, 3.95, 10.91], [0.0, 0.0, 12.23], [0.0, 2.63, 12.23], [1.86, 3.95, 13.54], [1.86, 1.32, 13.54], [3.72, 2.64, 14.85], [3.73, 0.0, 14.84], [1.86, 1.33, 16.15], [1.86, 3.95, 16.15], [3.72, 0.01, 17.49], [3.72, 2.64, 17.5], [1.86, 3.99, 18.67], [1.86, 1.3, 18.68], [0.0, 5.27, 31.09], [1.87, 4.04, 31.4], [1.86, 1.23, 31.4], [1.86, 2.63, 29.52], [3.72, 1.35, 29.46], [3.72, 3.92, 29.45], [3.72, 5.27, 27.62], [1.86, 3.95, 27.64], [1.86, 1.33, 27.63], [1.86, 2.64, 25.81], [3.72, 1.33, 25.82], [3.72, 3.94, 25.81], [3.72, 5.27, 24.0], [1.86, 3.96, 23.98], [1.86, 1.31, 23.99], [1.86, 2.63, 22.14], [3.72, 1.37, 22.18], [3.72, 3.91, 22.19], [3.72, 5.27, 20.43], [1.86, 4.01, 20.37], [1.86, 1.25, 20.38]], "relaxed_positions_A": [[3.72, 5.27, 7.07], [0.0, 2.63, 7.0], [1.86, 3.95, 8.26], [1.86, 1.32, 8.26], [3.72, 2.63, 9.61], [0.0, 5.27, 9.63], [1.86, 1.32, 10.91], [1.86, 3.95, 10.91], [0.0, 0.0, 12.23], [0.0, 2.63, 12.23], [1.86, 3.95, 13.54], [1.86, 1.32, 13.54], [3.72, 2.64, 14.87], [3.73, 0.0, 14.86], [1.86, 1.32, 16.17], [1.86, 3.95, 16.17], [3.72, 0.0, 17.52], [3.72, 2.64, 17.54], [1.86, 3.97, 18.72], [1.86, 1.31, 18.72], [0.01, 5.27, 31.14], [1.87, 4.04, 31.45], [1.87, 1.23, 31.45], [1.86, 2.63, 29.56], [3.73, 1.36, 29.5], [3.72, 3.92, 29.5], [3.72, 5.27, 27.67], [1.86, 3.95, 27.68], [1.86, 1.33, 27.68], [1.86, 2.64, 25.86], [3.72, 1.33, 25.86], [3.72, 3.94, 25.86], [3.72, 5.27, 24.04], [1.86, 3.96, 24.04], [1.86, 1.31, 24.04], [1.86, 2.64, 22.23], [3.72, 1.37, 22.21], [3.72, 3.91, 22.21], [3.72, 5.27, 20.47], [1.86, 4.01, 20.43], [1.86, 1.27, 20.43]], "largest_force_eV_per_A": 0.025}, "run_times": ["structure search with the learned potential PET-MAD and D3 (41 atoms): 130 s on 16 vCPUs (AMD EPYC).", "r²SCAN+rVV10 relaxation of a slab in our DFT code, 5 runs (20 to 41 atoms): 19 to 96 s each on 16 vCPUs (AMD EPYC, Intel Xeon).", "r²SCAN+rVV10 single point of a slab in our DFT code, 5 runs (20 to 41 atoms): 16 to 105 s each on 16 vCPUs (AMD EPYC, Intel Xeon)."]}